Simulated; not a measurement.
{"formula": "Sr2GaGeN", "space_group": "P2_1/m", "property": "point defect", "of": {"defect": "interstitial H"}, "method": {"name": "HSE06 supercell at one k-point, with the atoms held where r²SCAN left them after a search in PBEsol, and corrected for its size", "program": "VASP 6.6.1, with our DFT code for the band gap and the permittivities, and pydefect 0.10.1 for the correction", "known_error": "Hydrogen's levels were 0.09 eV from measured ones on average in eight semiconductors."}, "notes": ["Charges from +1 to −1 were calculated, in a supercell of 50 atoms whose images lie 10.1 Å apart. There, at one mean-value k-point, away from Γ, VASP relaxed twelve defect structures with PBEsol, and then, with r²SCAN, the best at each charge that the defect held. A relaxation stops, often at its first step in the second functional, once it is predicted to gain under 4 meV more in the first or 8 meV in the second, and that gain is counted. One that runs out of steps may have up to 50 meV left. The size correction (after Kumagai and Oba) uses a static permittivity of 15 to 29 by axis.", "Only its likeliest places were calculated, so a lower one may have been missed. Only the nearest neighbours are listed, so longer bonds may be left out."], "caution": "Some of these results are doubtful; see the notes after them.", "structure": {"cell": {"a": 6.915, "b": 4.065, "c": 8.772, "beta": 108.63}, "sites": [["Sr", "2e", 0.1871, 0.25, 0.3776], ["Sr", "2e", 0.2016, 0.25, 0.9661], ["Ga", "2e", 0.5351, 0.25, 0.7533], ["Ge", "2e", 0.6747, 0.25, 0.2987], ["N", "2e", 0.8224, 0.25, 0.8293]], "relaxed_in": "r²SCAN", "starting_structure": "a calculated one from the Materials Project"}, "values": {"host_band_gap_eV": 0.5, "stable_charges": [1, -1], "further_charges_may_be_stable": true, "transition_levels": [{"charges": "+1/-1", "above_valence_band_eV": 0.47, "below_conduction_band_eV": 0.03}]}, "ground_state": {"method": "r²SCAN", "program": "our DFT code", "energy_above_hull_meV_per_atom": 0, "magnetic_order": "none"}, "notes_on_the_results": {"notes": ["VASP then ran HSE06 on three of the defect's structures and on the perfect cell, with the atoms held. Those are the states that were stable in r²SCAN or might become so, and the hybrid hasn't tested any other charge. The valence-band top is the perfect cell's highest level, moved by r²SCAN's step from its k-point to the true top, and the gap of 0.5 eV is HSE06's by our DFT code.", "As the Fermi level rises through the gap, the defect's charge goes from +1 to −1. (+1/−1) lies 0.47 eV above the valence-band top and 0.03 eV below the conduction-band bottom. It takes more than one electron at once, but there the charge 0 lies 0.01 eV higher by a hydrogen-like estimate, so near that a negative U isn't shown.", "Counting from the valence-band top, the study from r²SCAN's energies, in the same gap, has (+1/−1) at 0.34 eV.", "At a charge of +1, it has 1 N at 1.03 Å. At a charge of −1, it has 1 Ga at 1.70 Å and 3 Sr at 2.37 to 2.53 Å.", "The level (+1/−1) lies so near the conduction-band bottom that the charge −1 may not be stable.", "The remaining notes are on the crystal's structure and ground state.", "In r²SCAN, a gap as narrow as this crystal's is often half the real one, or less."]}, "run_times": {"this_property": ["Our DFT code, r²SCAN single point (10 atoms, 36 k-points): 8 s on 4 vCPUs (AMD EPYC).", "Our DFT code, HSE06 single point with band energies (10 atoms, 72 k-points, bands at 3 k-points): 1.8 min on 16 vCPUs (AMD EPYC).", "Our DFT code, r²SCAN single point with band energies (10 atoms, 96 k-points, bands at 4 k-points): 13 s on 4 vCPUs (AMD EPYC).", "Our DFT code, r²SCAN DFPT Γ-point phonons, permittivity and Born charges with their ground state (10 atoms, 96 k-points, 672-point k-mesh for the density and further k-points of its own for the field's response): 3.1 min on 16 vCPUs (AMD EPYC).", "pydefect, finite-size charge corrections, 14 runs: 2 to 4 s each on 4 vCPUs, summing to 37 s.", "Its runs, timed or not, include those on the perfect crystal, and the semilocal search for the defect's structures."]}}